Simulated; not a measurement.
{"formula": "MgZrN2", "space_group": "Pnma", "property": "electronic permittivity and Born charges", "method": {"name": "HSE06 perturbation theory, with the ions held, on the structure from r²SCAN", "program": "dft", "known_error": "In our tests of HSE06 on 19 crystals without moments, the electronic permittivity was typically 2% from the measured one, and at worst 35% too low."}, "notes": ["Those differ slightly, which adds to the error of any difference between the runs, and can by itself fail a check.", "The indices and the reflectance, at normal incidence, hold well below the gap and above the vibrations, and the polarisability is by Clausius and Mossotti's relation. A single permittivity is a mean over directions, and the single index and the reflectance follow from the mean electronic permittivity. The principal indices are listed lowest first, and the birefringence is their spread.", "Tensors have x along a and y in the plane of a and b, and a Born tensor is that of the atom at its site's listed position, with a row for each direction of the field. An element's sites are numbered in the structure's order.", "The structure's stability wasn't tested in HSE06.", "The remaining notes are on the crystal's structure and ground state.", "The gap in r²SCAN is typically 20 to 30% too narrow, by our tests."], "caution": "Some of these results are doubtful; see the notes after them.", "values": {"electronic_permittivity": 5.82, "refractive_index": 2.41, "principal_refractive_indices": [2.333, 2.378, 2.525], "birefringence": 0.192, "reflectance_below_the_gap": 0.171, "electronic_polarisability_Å3_per_formula_unit": 7.82, "electronic_permittivity_tensor": [[5.66, 0, 0], [0, 6.38, 0], [0, 0, 5.44]], "born_charges_e": [{"site": "Mg", "mean": 1.92, "tensor": [[1.76, 0, 0.21], [0, 1.98, 0], [-0.1, 0, 2.0]]}, {"site": "Zr", "mean": 4.56, "tensor": [[4.32, 0, -0.55], [0, 5.6, 0], [0.44, 0, 3.78]]}, {"site": "N1", "mean": -3.18, "tensor": [[-4.01, 0, -0.81], [0, -2.65, 0], [-1.08, 0, -2.87]]}, {"site": "N2", "mean": -3.3, "tensor": [[-2.07, 0, 0.36], [0, -4.92, 0], [0.82, 0, -2.91]]}]}, "structure": {"cell": {"a": 6.426, "b": 4.468, "c": 7.4}, "sites": [["Mg", "4c", 0.0786, 0.25, 0.119], ["Zr", "4c", 0.0893, 0.25, 0.6308], ["N", "4c", 0.4172, 0.25, 0.6302], ["N", "4c", 0.4194, 0.25, 0.1154]], "relaxed_in": "r²SCAN", "starting_structure": "a calculated one from the Materials Project"}, "ground_state": {"method": "r²SCAN", "program": "dft", "energy_above_hull_meV_per_atom": 41, "magnetic_order": "none"}, "notes_on_the_results": {"notes": ["The field's k-mesh was a little too coarse. So HSE06's response is corrected by two thirds of the change that r²SCAN shows from that mesh to a converged one, since HSE06's electronic permittivity changed by about that share in our tests. Uncorrected, the mean electronic permittivity is 5.75.", "The remaining notes are on the crystal's structure and ground state.", "The crystal lies 41 meV per atom above another structure of this formula, one from the Materials Project in space group I4_1/amd."]}, "run_times": {"this_property": ["HSE06 single point (16 atoms, 24 k-points): 13 s on 16 vCPUs (AMD EPYC).", "HSE06 DFPT permittivity and Born charges with their ground state (16 atoms, 24 k-points): 10 min on 16 vCPUs (AMD EPYC).", "r²SCAN DFPT permittivity and Born charges with their ground state (16 atoms, 24 k-points): 35 s on 16 vCPUs (AMD EPYC).", "r²SCAN DFPT permittivity and Born charges with their ground state (16 atoms, 72 k-points, further k-points of its own for the field's response): 39 s on 16 vCPUs (AMD EPYC).", "Together these used 3.1 vCPU-hours."]}}